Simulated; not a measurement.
{"formula": "BiAlO3", "space_group": "P2_1/c", "property": "band gap", "method": {"name": "HSE06, without phonons or spin–orbit coupling, but for the values that name the coupling", "program": "dft", "known_error": "In our tests on 56 compounds of Tl, Pb or Bi, HSE06 without spin–orbit coupling missed the measured gap by 0.5 eV on average, and was usually too wide."}, "notes": ["HSE06's band edges were sought on its k-mesh, at points where the ground state's bands lie at or near their edges, and where its own levels pointed to a narrower gap. So a place that symmetry doesn't fix is usually taken from those bands, and is only rough.", "The change that spin–orbit coupling makes to the gap is from HSE06 made self-consistent with it.", "In our tests on 16 gaps under 4 eV, HSE06 with the coupling was 0.2 eV narrower than measured on average, and it can be 1 eV narrower in an ionic crystal.", "Coordinates of k are in the reciprocal axes of the conventional cell."], "caution": "The crystal's structure or ground state is in some doubt; see the notes after the results.", "structure": {"cell": {"a": 7.154, "b": 5.027, "c": 8.712, "beta": 117.71}, "sites": [["Bi", "4e", 0.2103, 0.2235, 0.1193], ["Al", "4e", 0.4057, 0.7399, 0.4871], ["O", "4e", 0.1531, 0.6453, 0.472], ["O", "4e", 0.3348, 0.0708, 0.382], ["O", "4e", 0.4769, 0.5474, 0.3478]], "relaxed_in": "r²SCAN", "starting_structure": "a calculated one from the Alexandria database"}, "values": {"band_gap_eV": 4.15, "gap_type": "indirect", "valence_top_at": "near k = (0.3, 0.28, −0.37)", "conduction_bottom_at": "zone-boundary point k = (0.5, 0, 0)", "least_direct_gap_eV": 4.43, "least_direct_gap_at": "zone-boundary point k = (0.5, 0, 0)", "band_gap_with_spin_orbit_eV": 3.9, "least_direct_gap_with_spin_orbit_eV": 4.18}, "ground_state": {"method": "r²SCAN", "program": "dft", "energy_above_hull_meV_per_atom": 103, "band_gap_eV": 3.41, "band_gap_with_spin_orbit_eV": 3.17, "magnetic_order": "none"}, "notes_on_the_results": {"notes": ["The remaining notes are on the crystal's structure and ground state.", "Another structure of this formula, one built by analogy with a form of BiGaO₃, in space group Pcca, lies 57 meV per atom below the crystal.", "Another structure of this formula, a measured one (COD 4002369) in space group R3c, lies 50 meV per atom below the crystal."]}, "run_times": {"this_property": ["HSE06 single point with band energies, 2 runs (20 atoms): 11 s (18 k-points, bands at 2 k-points) and 12 s (24 k-points, bands at 6 k-points) on 16 vCPUs (AMD EPYC).", "HSE06+SOC single point with band energies (20 atoms, 18 k-points, bands at 2 k-points): 67 s on 16 vCPUs (AMD EPYC).", "Together these used 24 vCPU-minutes."]}}